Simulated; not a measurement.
{"formula": "V3O5F", "space_group": "Amm2", "property": "relaxed structure and formation energy", "method": {"name": "r²SCAN+U (U = 1 eV on V)", "program": "dft", "known_error": "On oxides and halides with a U in our tests, it missed measured formation enthalpies by 0.03 eV per atom and volumes by 1% on average. Its competing phases and elements may have used any of our builds. Put on one zero, their energies agreed within 0.13 meV per atom in nine of ten, but about one magnetic run in fifty ended in another state."}, "notes": ["A learned potential took the relaxation's first steps, and DFT finished it. No distortion of lower symmetry was looked for, except any that an order of spins or orbitals brings, so the crystal may be unstable against one.", "The hull is built from a list of measured and predicted phases of these elements, in the same method. Most of those were relaxed by a learned potential and then loosely by DFT, which in a few left the potential's cell as it was.", "The energies of the metals with a U, and of O₂, F₂ and Cl₂, each have a shift that is fitted to measured formation enthalpies.", "In our tests on fluorides of Cr and Co, the method favoured the metal's higher valence by about 0.2 eV per metal atom, which bears on the energy above the hull.", "A label such as V1 counts that element's sites, in the structure's order.", "The formation energy is relative to V's fitted energy, O₂'s fitted energy and F₂'s fitted energy.", "The relaxed crystal is itself among the listed phases, one from the Materials Project.", "In our tests on oxides, the gap in r²SCAN with a U missed measured ones by 0.5 eV on average, and was about as often too wide as too narrow.", "r²SCAN+U can choose the wrong magnetic order, or give one to a crystal that really has none."], "caution": "Some of these results are doubtful; see the notes after them.", "values": {"formation_energy_eV_per_atom": -2.604, "energy_above_hull_meV_per_atom": 6, "band_gap_eV": 0.38, "gap_is_direct": false, "least_direct_gap_eV": 0.49, "density_g_per_cm3": 4.54, "volume_Å3_per_atom": 10.24, "magnetic_order": "ferromagnetic", "kind_of_order_is_decided_in_this_method": true, "net_moment_μB_per_formula_unit": 4.0, "dimensions_of_bonding": 3, "is_polar": true, "nearest_neighbours_Å": {"V–O": 1.73, "V–F": 2.03}, "neighbours": {"V1": "6 O (1 at 1.98, 1 at 2.02 and 4 at 2.04 Å) [VO₆ octahedron, angles 77 to 103°]", "V2": "4 O (2 at 1.91 and 2 at 1.97 Å) and 2 F at 2.03 Å [VO₄F₂ octahedron, angles 82 to 100°]", "V3 and V4": "5 O at 1.73 to 2.06 Å and 1 F at 2.10 to 2.18 Å [VO₅F octahedron, uneven bonds, angles 77 to 100°]", "O1, O2, O4 and O5": "3 V at 1.85 to 2.04 Å", "O3": "3 V (1 at 1.73, 1 at 1.97 and 1 at 2.06 Å)", "F": "3 V (1 at 2.03, 1 at 2.10 and 1 at 2.18 Å)"}, "shortest_distances_of_other_pairs_Å": {"V–V": 2.81}, "lowest_mixture_of_other_formulas": [{"formula": "V2O3F", "space_group": "Imma", "share_of_atoms": 0.667, "formation_energy_eV_per_atom": -2.67, "structure_is_from": "the Materials Project"}, {"formula": "VO2", "space_group": "P2_1/c", "share_of_atoms": 0.333, "formation_energy_eV_per_atom": -2.465, "structure_is_from": "our own calculations"}], "energy_above_that_mixture_meV_per_atom": -2}, "structure": {"cell": {"a": 9.064, "b": 6.232, "c": 6.53}, "sites": [["V", "2a", 0, 0, 0], ["V", "2b", 0.5, 0, 0.4973], ["V", "4c", 0.1551, 0, 0.4984], ["V", "4c", 0.3358, 0, 0.9572], ["O", "2a", 0, 0, 0.303], ["O", "2a", 0, 0, 0.6904], ["O", "4c", 0.3342, 0, 0.6921], ["O", "4e", 0.5, 0.1939, 0.9954], ["O", "8f", 0.1755, 0.2044, 0.9957], ["F", "4c", 0.3325, 0, 0.2911]], "relaxed_in": "r²SCAN+U (U = 1 eV on V)", "before_relaxation": {"source": "a calculated one from the Alexandria database", "space_group": "Amm2", "cell": {"a": 9.216, "b": 6.349, "c": 6.643}, "sites": [["V", "2a", 0, 0, 0], ["V", "2b", 0.5, 0, 0.4984], ["V", "4c", 0.1559, 0, 0.4991], ["V", "4c", 0.3355, 0, 0.9596], ["O", "2a", 0, 0, 0.3044], ["O", "2a", 0, 0, 0.69], ["O", "4c", 0.3322, 0, 0.6916], ["O", "4e", 0.5, 0.1926, 0.9927], ["O", "8f", 0.1748, 0.2042, 0.9951], ["F", "4c", 0.3321, 0, 0.2903]]}}, "notes_on_the_results": {"notes": ["Through its 6 O, V1 shares edges with 2 V, and corners with 8 V (V–O–V 123 to 132°). Through its 4 O and 2 F, V2 shares edges with 2 V, and corners with 8 V (V–O/F–V 129 to 131°). Through their 5 O and 1 F, V3 and V4 each share edges with 2 V, and corners with 8 V (V–O/F–V 123 to 137°).", "The crystal lies 6 meV per atom above another structure of this formula, one from the Materials Project in space group Pmn2_1. That structure has a formation energy of −2.609 eV per atom and 10.2 Å³ per atom, and is listed with 18 atoms in its primitive cell. On its own mesh of k-points, that structure's gap is 0.3 eV in r²SCAN+U (a full calculation may find another magnetic order, and a gap that differs by about 1 eV).", "Occupations of the d shells' natural orbitals, out of 1 for each spin, with U = 1 eV on V: V1, majority 0.97, 0.90, 0.28, 0.24, 0.14 and minority 0.21 × 2, 0.10, 0.08, 0.06; V2, majority 0.98, 0.89, 0.29, 0.20, 0.17 and minority 0.24, 0.18, 0.12, 0.08, 0.05; V3, majority 0.98, 0.37, 0.31, 0.28, 0.25 and minority 0.29, 0.25, 0.17, 0.16, 0.08; V4, majority 0.95, 0.36, 0.31, 0.29, 0.26 and minority 0.28, 0.27, 0.18, 0.16, 0.09.", "The electrons with a U may settle in several states, and this is the lowest that a search found in this cell.", "The band gap is indirect, from a point near k = (0.5, 0, 0.5) to the zone-boundary point k = (0.5, 0, 0). Both edges of the gap belong to the majority spin. The least direct gap within one spin lies at a point near k = (0.5, 0, 0.44). Here k is in the reciprocal axes of the conventional cell."]}, "run_times": {"relaxation_and_ground_state": ["The learned potential PET-OMat, first guess at the structure, which DFT may not use (18 atoms): 9 s on 4 vCPUs (AMD EPYC).", "r²SCAN+U single point, 15 runs (18 atoms): from 10 s (32 k-points, spin-polarised, light settings) to 38 s (100 k-points, spin-polarised, light settings) on 4 vCPUs (AMD EPYC), summing to 6.2 min.", "r²SCAN+U single point, 20 runs (spin-polarised): from 11 s (36 atoms, 72 k-points, light settings) to 44 s (36 atoms, 96 k-points) on 16 vCPUs (AMD EPYC), summing to 7.6 min.", "r²SCAN+U search for the lowest filling of the orbitals, 2 runs (18 atoms, 16 k-points, spin-polarised, light settings): 18 s to 2.7 min each on 4 vCPUs (AMD EPYC).", "r²SCAN+U relaxation, 6 runs (spin-polarised): from 23 s (18 atoms, 100 k-points, 7 steps) to 83 s (36 atoms, 72 k-points, 8 steps) on 16 vCPUs (AMD EPYC), summing to 4.0 min.", "r²SCAN+U single point with band energies, 3 runs (18 atoms, 192 k-points, spin-polarised): from 15 s (bands at 12 k-points) to 28 s (bands at 113 k-points) on 16 vCPUs (AMD EPYC), summing to 60 s.", "Together these used 4.0 vCPU-hours."]}}